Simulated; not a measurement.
{"fragment": "CH3", "formula": "CH3", "covered_by": "CH2CHCH2*, 4 in the cell, or 3.4 a nm²", "face": "CoSi(100)", "about": "Part of a network of reactions for the thermal atomic layer deposition of CoSi on itself. The slab was cut from the crystal at rev-vdW-DF2's lattice (a = 4.419 Å), and is 7.5 Å thick, with its lowest 50% of atoms held and Co and Si outermost. In rev-vdW-DF2 it had the lowest surface energy, by only 1 to 3%, of 29 endings of 6 low-index faces that aren't polar, each in its smallest cell, at chemical potentials midway between those of the film's equilibria with its two neighbouring solids. In rev-vdW-DF2's tests of this slab with Cl, CO and an adatom, a finer k-mesh than the energies' moved an energy of adsorption by up to 0.008 eV (0.5%), a wider cell (where the site was the same) by 0.005 eV (0.3%), and more held layers by 0.01 eV (0.7%), where the percentages are of those energies' mean size. The clean slab has no moment in rev-vdW-DF2, but r²SCAN+rVV10 has a magnetic state that is 20 meV an atom lower, which isn't used.", "method": "Plane-wave PAW DFT in our DFT code. rev-vdW-DF2 made the structures and vibrations, from starts that learned potentials proposed, and r²SCAN+rVV10, optB88-vdW and RPBE are single points on those structures. optB88-vdW is close kin to rev-vdW-DF2, so their agreement shows little. RPBE has no dispersion, so it binds large fragments too weakly, to the slab and to each other. A star marks what is adsorbed. Energies are electronic, with no zero-point energy unless they say so. PET-MAD ran with D3 dispersion. The slab is Co48Si48, with its lowest 48 atoms held, in a cell of 1.17 nm² by 22.5 Å, with a dipole correction. Its k-mesh is 2×2 shifted for structures and 3×3 for energies, which are extrapolated from a Gaussian smearing of 0.2 eV. Each energy had a search for lower electronic states. rev-vdW-DF2's also tested for a magnet, and the other methods have spin only where it found one. In a bond or a structure the slab's atoms are marked (s) and the layer's (l), and z is from the slab's highest atom under the layer alone. Atoms count as bonded within 1.22 times the sum of their covalent radii plus 0.1 Å, and hollows of different stacking aren't told apart. Wavenumbers are with the slab held still, so by the reduced mass the stretch of a bond to one of its atoms is too low, by up to about half where that atom is much the lighter. The layer is held still too, so the stretch of a heavy atom's bond to one of its light atoms can be several times too low. The layer's copies are spectators, and whatever the equation names is added to them. Every structure has that same count, which stay whole on the slab but are arranged anew, and its energy is taken against the layer alone, as its own search arranged it, which needn't be the lowest way. What is added can squeeze the spectators into the rest of a small cell, which can cost more than on a wide face at this coverage. Only a metal atom that is added, bare or in a complex, may bond to spectators, and not if one of its ligands is their like. Any other bond to one counts as another species, and so as another step. Whether such a layer would form, or last at a process's temperature, isn't tested here.", "the_layer_alone_in_rev-vdW-DF2": {"copies_by_their_bonds": {"C to 1 Co (×2); C to 1 Si": 4}}, "known_errors": ["Against 9 binding energies of H, O and small molecules on Ru, Rh and Ir, derived from measurements, the mean absolute error was 0.33 eV (29% of the mean size) in rev-vdW-DF2, 0.49 (43%) in r²SCAN+rVV10, 0.33 (29%) in optB88-vdW and 0.29 (25%) in RPBE. In rev-vdW-DF2, all of them were too strong. RPBE's error is mostly that of NH₃ and two alkanes, which it binds too weakly or not at all. In rev-vdW-DF2, 7 differences between them of over 0.2 eV (0.61 on average) were 25% off, and 100% had the right sign. So rev-vdW-DF2 missed our pass mark (0.2 eV and 25%, with differences under 50% off and 85% right in sign). Trends between faces are barely tested. No measured case had a halogen, a precursor or a large ligand, or was on Mo or a compound.", "That check is of clean faces. Among spectators only two values were checked, water's binding among O on Ru and CO's barrier to burning among O on Rh (with 0.44 of a layer, against the measured 0.5), and the mean absolute error was 0.18 eV (20% of the mean size) in rev-vdW-DF2, 0.33 (37%) in r²SCAN+rVV10, 0.18 (21%) in optB88-vdW and 0.27 (30%) in RPBE. These are too few for a pass.", "A lower arrangement may exist. A fragment that is no step's reactant has seldom had such a start.", "Of 161 random states and tops on covered faces, a search twice as long from another seed found one lower by over 0.1 eV for 29 (18%), by 1.12 eV at most, and only a higher one for 25. It found one for 1 of the 2 that had none.", "In 14 random cases with no spin in the narrower cells, VASP's r²SCAN+rVV10 gave the saddles' heights over their two ends within 0.008 eV of this program's on average (1.0% of their mean size), and 0.04 eV at worst."], "search": "The learned potential PET-MAD relaxed 68 starts, and then 32 changes to the lowest. Some were set aside, as it bonded to a spectator (10 starts); a spectator broke up (4 starts). Another learned potential relaxed the lowest again. DFT relaxed 5 of the proposed structures.", "reaction": "CH3(g) → CH3*", "its_energy_eV": {"covered": {"rev-vdW-DF2": -1.8, "r²SCAN+rVV10": -1.69, "optB88-vdW": -1.82, "RPBE": -1.11, "range": "0.71 eV, 44% of their mean size (0.13 eV without RPBE)", "signs": "agree"}, "clean": {"rev-vdW-DF2": -2.3, "r²SCAN+rVV10": -2.27, "optB88-vdW": -2.23, "RPBE": -1.78}}, "rise_from_the_clean_face_eV": {"rev-vdW-DF2": 0.49, "r²SCAN+rVV10": 0.58, "optB88-vdW": 0.42, "RPBE": 0.67, "range": "0.25 eV, 46% of their mean size (0.16 eV without RPBE)", "signs": "agree"}, "in_rev-vdW-DF2": {"bonded": "C to 1 Co", "bonded_on_the_clean_face": "C to 1 Co and 1 Si; H to 1 Co", "bonds_to_the_slab_Å": {"C1–Co(s)": [2.0]}, "own_bonds_Å": {"C1–H2": 1.1, "C1–H3": 1.1, "C1–H4": 1.1}, "bader_charge_e": -0.3, "bader_charges_e": {"C1": -0.21, "H2": -0.03, "H3": -0.04, "H4": -0.02}, "work_function_eV": {"the_layer_alone": 4.07, "with_it": 4.16}, "wavenumbers_cm-1": "179 202 344 440 635 678 1113 1400 1420 2912 2990 3013", "to_the_nearest_spectators_Å": ["H2–H(l) 1.91", "H3–H(l) 1.96", "H2–H(l) 1.96"], "structure_Å": "C1 0.00 0.00 1.76; H2 1.00 -0.29 2.13; H3 -0.13 1.08 1.94; H4 -0.75 -0.55 2.35; Co(s) -0.07 -0.45 -0.19; H(l) 2.86 0.17 2.17; H(l) -2.00 1.57 2.21; H(l) 1.15 -2.20 2.50"}, "run_times": ["a search for a fragment's layers with the learned potential PET-MAD (176 atoms): 5,891 s on 16 vCPUs (AMD EPYC).", "anneals by molecular dynamics, and relaxations with a learned potential, and not DFT (128 atoms): 136 s on one shared H100.", "relaxations with a learned potential, and not DFT, 2 runs (128 to 132 atoms): 2 s each on one shared H100.", "rev-vdW-DF2 relaxation of a slab in our DFT code, 10 runs (128 to 132 atoms): 75 to 301 s each on 16 vCPUs (AMD EPYC, Intel Xeon).", "rev-vdW-DF2 single point on a slab in our DFT code, with a search for lower electronic states, 5 runs (128 to 132 atoms): 35 to 1,558 s each on 16 vCPUs (AMD EPYC, Intel Xeon).", "a search for a fragment's poses with the learned potential PET-MAD (100 atoms): 134 s on 16 vCPUs (AMD EPYC).", "a search for a fragment's poses among spectators with the learned potential PET-MAD (132 atoms): 374 s on 16 vCPUs (AMD EPYC).", "r²SCAN+rVV10 single point on a slab in our DFT code, with a search for lower electronic states, 2 runs (128 to 132 atoms): 144 to 389 s each on 16 vCPUs (AMD EPYC, Intel Xeon).", "optB88-vdW single point on a slab in our DFT code, with a search for lower electronic states, 2 runs (128 to 132 atoms): 116 to 128 s each on 16 vCPUs (Intel Xeon).", "RPBE single point on a slab in our DFT code, with a search for lower electronic states, 2 runs (128 to 132 atoms): 40 to 41 s each on 16 vCPUs (AMD EPYC).", "rev-vdW-DF2 force constants of an adsorbate by finite differences in our DFT code (132 atoms): 535 s on 16 vCPUs (Intel Xeon)."]}